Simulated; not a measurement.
{"material": "Pm-3m VTc(110) on P4₂/mnm MoO₂(100)", "family": "joints between two conductors", "design": {"substrate": "MoO2 P4_2/mnm", "film": "VTc", "fit": 1}, "method": "One abrupt interface between two stoichiometric slabs in vacuum, at 0 K, with the film strained to the substrate. Each crystal was relaxed beforehand in r²SCAN+rVV10 in VASP. The learned potential PET-MAD ranked its faces and endings, and with D3 chose the arrangement, and but for a ferromagnet set the film's thinning and inner displacements and each slab's far face, which DFT holds as they are. r²SCAN+rVV10 in our DFT code (PAW, 480 eV, dipole correction) relaxed up to 6 Å on each side of the interface, and the same atoms of each slab alone, for up to three pairs of endings. The values are those of the pair with the highest work of separation less what its two cuts cost in the potential.", "check_against_measurements": {"summary": "The works were compared with published values for 30 pairs. The 6 pairs of solid elements, whose values rest on estimated surface energies, were 0.27 J/m² off (root mean square), but the 24 of a metal on a carbide, nitride or boride, mostly measured as liquid drops and then raised by 28% (the median by which the solid metals' calculated surface energies exceed their liquids' measured surface tensions), were 1.3 J/m² too high on average, and their differences hardly beat predicting none (1.15 against 1.26 J/m²). The work functions of 41 faces, nearly all of elements, were 0.31 eV off, and 0.11 eV too low on average. Works between other compounds, and the distance, are unchecked. About a fifth of the library was added after this comparison: most of its magnets, ordered alloys and semimetals, every crystal of over 24 atoms, and those with Pr, Nd or a noble gas.", "properties": {"work of separation": {"bar": "missed, with an error in a change of 1.18 J/m², against a bar of 0.45 and 1.44 for predicting no change", "least_change_taken_as_resolved": "1.45 J/m²"}, "contact potential": {"bar": "missed, with an error in a change of 0.41 eV, against a bar of 0.30 and 0.82 for predicting no change", "least_change_taken_as_resolved": "0.45 eV"}}}, "warnings": ["Nothing tests whether the two crystals would react, or whether this interface could be grown. Other faces, endings or oxygen contents can give very different values."], "caution": "Some of these results are doubtful; see the notes after them.", "substrate": {"formula": "MoO2", "space_group": "P4_2/mnm", "lattice_lengths_A": [4.912, 4.912, 2.706], "face": "(100)", "cells_in_the_ending": 1, "outer_planes_before_relaxing": "O, Mo at 1.1 Å, O at 2.1 Å, O at 2.5 Å", "bare_work_function_eV": 6.28}, "film": {"formula": "VTc", "space_group": "Pm-3m", "lattice_lengths_A": [3.003, 3.003, 3.003], "face": "(110)", "cells_in_the_ending": 1, "outer_planes_before_relaxing": "VTc, VTc at 2.1 Å", "bare_work_function_eV": 4.7}, "fit": "6 cells of VTc(110) on 6 of MoO₂(100), with [1-11] along [001], in 79.7 Å² and 162 atoms; the film is strained by +4.0% and +0.2% in the plane and −1.7% along its normal", "values": {"work_of_separation_J_per_m2": 3.39, "shortest_distance_across_A": 1.93, "contact_potential_eV": -1.58}, "standard_errors": {}, "definitions": {"work_of_separation_J_per_m2": "The energy to part the interface into two relaxed slabs, with the film still strained.", "shortest_distance_across_A": "The shortest distance between an atom of the substrate and one of the film.", "contact_potential_eV": "The film's work function less the substrate's, on the bare faces that join."}, "search": ["the learned potential PET-MAD, with D3's dispersion, relaxed 32 placings, and has a work of separation of 3.15 J/m² for this one", "MoO₂ ends, before relaxing and in one cell of its face, in O, Mo at 1.1 Å, O at 2.1 Å, O at 2.5 Å", "VTc ends, before relaxing and in one cell of its face, in VTc, VTc at 2.1 Å"], "other_endings": [], "bonding": "shortest distance across 1.93 Å (V–O, the film's atom first); contacts within 1.17 times their covalent radii and 0.7 Å of both atoms' shortest: V–O 10.0 per nm² at 1.93–2.18 Å, Tc–O 8.8 per nm² at 2.04–2.16 Å, V–Mo 3.8 per nm² at 2.49–2.65 Å, Tc–Mo 2.5 per nm² at 2.56–2.58 Å", "structure": {"cell_A": [[5.411, 0.0, 0.0], [0.0, 14.736, 0.0], [0.0, 0.0, 38.4]], "symbols": "O Mo O O Mo O O Mo O O Mo O O Mo O O Mo O O Mo O O Mo O O Mo O O Mo O O Mo O O Mo O O Mo O O Mo O O Mo O O Mo O O Mo O O Mo O O Mo O O Mo O O Mo O O Mo O O Mo O O Mo O O Mo O O Mo O O Mo O O Mo O O Mo O O Mo O V Tc V Tc V Tc V Tc V Tc V Tc V Tc V Tc V Tc V Tc V Tc V Tc V Tc V Tc V Tc V Tc V Tc V Tc V Tc V Tc V Tc V Tc V Tc V Tc V Tc V Tc V Tc V Tc V Tc V Tc V Tc V Tc V Tc V Tc V Tc V Tc", "substrate_atoms": 90, "positions_from_the_learned_potential_A": [[1.35, 0.17, 7.39], [5.41, 0.02, 8.73], [1.35, 3.78, 9.6], [0.0, 1.4, 9.97], [1.35, 2.44, 11.15], [5.41, 3.53, 12.15], [1.35, 1.07, 12.47], [0.0, 0.0, 13.56], [1.37, 3.83, 14.6], [0.04, 1.41, 15.01], [1.54, 2.48, 16.0], [0.07, 3.47, 16.99], [1.4, 1.14, 17.45], [0.09, 0.02, 18.49], [1.77, 3.35, 19.43], [1.35, 5.08, 7.39], [5.41, 4.93, 8.73], [1.35, 8.69, 9.6], [0.0, 6.31, 9.97], [1.35, 7.35, 11.15], [5.41, 8.44, 12.15], [1.35, 5.98, 12.47], [0.0, 4.91, 13.56], [1.38, 8.72, 14.59], [0.02, 6.33, 15.01], [1.48, 7.37, 16.02], [5.38, 8.42, 16.94], [1.59, 5.99, 17.56], [0.17, 4.87, 18.4], [1.13, 8.51, 19.27], [1.35, 10.0, 7.39], [5.41, 9.84, 8.73], [1.35, 13.6, 9.6], [0.0, 11.22, 9.97], [1.35, 12.27, 11.15], [5.41, 13.36, 12.15], [1.35, 10.89, 12.47], [0.0, 9.82, 13.56], [1.32, 13.63, 14.59], [5.35, 11.16, 14.93], [1.17, 12.27, 16.02], [5.39, 13.44, 17.03], [1.12, 10.91, 17.51], [5.07, 9.77, 18.41], [1.25, 13.27, 19.46], [4.05, 0.17, 7.39], [2.7, 0.02, 8.73], [4.06, 3.78, 9.6], [2.71, 1.4, 9.97], [4.06, 2.44, 11.15], [2.7, 3.53, 12.15], [4.06, 1.07, 12.47], [2.71, 0.0, 13.56], [4.06, 3.82, 14.6], [2.75, 1.33, 14.93], [3.99, 2.44, 16.01], [2.82, 3.6, 17.07], [4.02, 1.05, 17.52], [2.6, 14.64, 18.43], [4.42, 3.41, 19.45], [4.05, 5.08, 7.39], [2.7, 4.93, 8.73], [4.06, 8.69, 9.6], [2.71, 6.31, 9.97], [4.06, 7.35, 11.15], [2.7, 8.44, 12.15], [4.06, 5.98, 12.47], [2.71, 4.91, 13.56], [4.04, 8.72, 14.57], [2.71, 6.23, 14.94], [3.94, 7.4, 15.98], [2.69, 8.54, 17.01], [4.27, 6.06, 17.46], [3.08, 4.89, 18.5], [3.76, 8.47, 19.32], [4.05, 10.0, 7.39], [2.7, 9.84, 8.73], [4.06, 13.6, 9.6], [2.71, 11.22, 9.97], [4.06, 12.27, 11.15], [2.7, 13.36, 12.15], [4.06, 10.89, 12.47], [2.71, 9.82, 13.56], [4.07, 13.66, 14.59], [2.66, 11.24, 15.0], [4.13, 12.32, 15.98], [2.63, 13.28, 16.99], [3.9, 11.01, 17.44], [2.56, 9.88, 18.46], [4.09, 13.34, 19.3], [1.41, 3.62, 31.01], [0.51, 6.07, 31.0], [5.02, 4.85, 29.05], [2.32, 4.85, 29.01], [1.41, 3.62, 26.94], [0.51, 6.08, 26.94], [4.99, 4.85, 24.9], [2.29, 4.84, 24.89], [1.31, 3.59, 22.84], [0.44, 6.08, 22.86], [4.73, 4.83, 20.8], [1.97, 4.89, 20.81], [3.22, 6.08, 31.01], [2.32, 8.53, 31.0], [1.41, 7.31, 29.05], [4.12, 7.3, 29.01], [3.22, 6.08, 26.94], [2.32, 8.53, 26.94], [1.4, 7.31, 24.89], [4.11, 7.31, 24.89], [3.15, 6.08, 22.83], [2.34, 8.51, 22.78], [1.26, 7.22, 20.68], [4.08, 7.14, 20.81], [1.41, 10.99, 31.01], [0.51, 13.44, 31.0], [5.02, 12.22, 29.05], [2.32, 12.22, 29.01], [1.41, 10.99, 26.94], [0.51, 13.44, 26.94], [5.05, 12.21, 24.87], [2.34, 12.22, 24.87], [1.54, 11.03, 22.79], [0.52, 13.45, 22.78], [5.15, 12.25, 20.6], [2.44, 12.17, 20.81], [5.02, 8.53, 31.01], [4.12, 10.99, 31.0], [3.22, 9.76, 29.05], [0.51, 9.76, 29.01], [5.02, 8.53, 26.94], [4.12, 10.99, 26.94], [3.24, 9.76, 24.88], [0.54, 9.75, 24.88], [5.05, 8.53, 22.8], [4.25, 11.01, 22.81], [3.5, 9.81, 20.77], [0.7, 9.87, 20.76], [3.22, 13.45, 31.01], [2.32, 1.16, 31.0], [1.41, 14.68, 29.05], [4.12, 14.67, 29.01], [3.22, 13.44, 26.94], [2.32, 1.16, 26.94], [1.42, 14.67, 24.89], [4.13, 14.67, 24.88], [3.24, 13.45, 22.8], [2.3, 1.18, 22.81], [1.35, 0.0, 20.77], [4.02, 0.05, 20.75], [5.02, 1.17, 31.01], [4.12, 3.62, 31.0], [3.22, 2.4, 29.05], [0.51, 2.39, 29.01], [5.02, 1.16, 26.94], [4.12, 3.62, 26.94], [3.19, 2.39, 24.88], [0.49, 2.39, 24.88], [5.01, 1.16, 22.85], [4.01, 3.58, 22.8], [3.1, 2.39, 20.6], [0.41, 2.33, 20.72]], "relaxed_positions_A": [[1.35, 0.17, 7.39], [5.41, 0.02, 8.73], [1.35, 3.78, 9.6], [0.0, 1.4, 9.97], [1.35, 2.44, 11.15], [5.41, 3.53, 12.15], [1.35, 1.07, 12.47], [0.0, 0.0, 13.56], [1.38, 3.82, 14.59], [0.03, 1.41, 15.01], [1.53, 2.49, 15.99], [0.05, 3.47, 16.98], [1.41, 1.17, 17.46], [0.11, 0.06, 18.49], [1.81, 3.39, 19.43], [1.35, 5.08, 7.39], [5.41, 4.93, 8.73], [1.35, 8.69, 9.6], [0.0, 6.31, 9.97], [1.35, 7.35, 11.15], [5.41, 8.44, 12.15], [1.35, 5.98, 12.47], [0.0, 4.91, 13.56], [1.38, 8.72, 14.58], [0.03, 6.33, 15.01], [1.51, 7.36, 16.04], [5.4, 8.41, 16.95], [1.58, 5.99, 17.54], [0.13, 4.88, 18.4], [1.13, 8.55, 19.26], [1.35, 10.0, 7.39], [5.41, 9.84, 8.73], [1.35, 13.6, 9.6], [0.0, 11.22, 9.97], [1.35, 12.27, 11.15], [5.41, 13.36, 12.15], [1.35, 10.89, 12.47], [0.0, 9.82, 13.56], [1.32, 13.63, 14.58], [5.35, 11.15, 14.92], [1.16, 12.26, 16.02], [5.4, 13.5, 17.0], [1.12, 10.92, 17.48], [5.06, 9.77, 18.38], [1.24, 13.3, 19.49], [4.05, 0.17, 7.39], [2.7, 0.02, 8.73], [4.06, 3.78, 9.6], [2.71, 1.4, 9.97], [4.06, 2.44, 11.15], [2.7, 3.53, 12.15], [4.06, 1.07, 12.47], [2.71, 0.0, 13.56], [4.06, 3.81, 14.59], [2.73, 1.33, 14.93], [3.98, 2.44, 16.02], [2.8, 3.64, 17.04], [4.01, 1.07, 17.52], [2.58, 14.65, 18.4], [4.44, 3.41, 19.48], [4.05, 5.08, 7.39], [2.7, 4.93, 8.73], [4.06, 8.69, 9.6], [2.71, 6.31, 9.97], [4.06, 7.35, 11.15], [2.7, 8.44, 12.15], [4.06, 5.98, 12.47], [2.71, 4.91, 13.56], [4.03, 8.72, 14.57], [2.72, 6.23, 14.94], [3.94, 7.41, 15.98], [2.7, 8.59, 16.99], [4.24, 6.07, 17.47], [3.07, 4.89, 18.48], [3.74, 8.49, 19.33], [4.05, 10.0, 7.39], [2.7, 9.84, 8.73], [4.06, 13.6, 9.6], [2.71, 11.22, 9.97], [4.06, 12.27, 11.15], [2.7, 13.36, 12.15], [4.06, 10.89, 12.47], [2.71, 9.82, 13.56], [4.07, 13.65, 14.58], [2.66, 11.25, 15.0], [4.14, 12.33, 15.98], [2.63, 13.29, 16.98], [3.91, 11.04, 17.47], [2.58, 9.92, 18.47], [4.12, 13.45, 19.25], [1.4, 3.65, 31.08], [0.5, 6.1, 31.06], [5.01, 4.87, 29.11], [2.3, 4.87, 29.08], [1.4, 3.64, 27.01], [0.5, 6.1, 27.01], [4.98, 4.88, 24.95], [2.28, 4.86, 24.94], [1.31, 3.62, 22.88], [0.46, 6.09, 22.89], [4.78, 4.88, 20.8], [2.01, 4.94, 20.81], [3.2, 6.1, 31.08], [2.3, 8.55, 31.06], [1.4, 7.33, 29.11], [4.1, 7.33, 29.08], [3.2, 6.1, 27.01], [2.3, 8.55, 27.01], [1.4, 7.33, 24.93], [4.09, 7.34, 24.93], [3.16, 6.11, 22.86], [2.3, 8.55, 22.81], [1.22, 7.27, 20.7], [4.11, 7.2, 20.86], [1.4, 11.01, 31.08], [0.5, 13.47, 31.06], [5.01, 12.24, 29.11], [2.3, 12.24, 29.08], [1.4, 11.01, 27.01], [0.5, 13.47, 27.01], [5.03, 12.23, 24.92], [2.32, 12.25, 24.92], [1.52, 11.05, 22.81], [0.48, 13.49, 22.81], [5.09, 12.3, 20.63], [2.44, 12.22, 20.88], [5.01, 8.56, 31.08], [4.11, 11.01, 31.06], [3.2, 9.79, 29.11], [0.5, 9.78, 29.08], [5.0, 8.56, 27.01], [4.1, 11.01, 27.01], [3.22, 9.78, 24.92], [0.52, 9.77, 24.94], [5.04, 8.56, 22.85], [4.22, 11.02, 22.86], [3.5, 9.82, 20.78], [0.66, 9.92, 20.75], [3.2, 13.47, 31.08], [2.3, 1.19, 31.06], [1.4, 14.7, 29.11], [4.1, 14.7, 29.08], [3.2, 13.47, 27.01], [2.3, 1.19, 27.01], [1.41, 14.7, 24.94], [4.11, 14.7, 24.93], [3.22, 13.47, 22.83], [2.28, 1.21, 22.85], [1.36, 0.01, 20.83], [3.99, 0.07, 20.77], [5.01, 1.19, 31.08], [4.11, 3.64, 31.06], [3.2, 2.42, 29.11], [0.5, 2.42, 29.08], [5.0, 1.19, 27.01], [4.1, 3.64, 27.01], [3.18, 2.41, 24.94], [0.47, 2.42, 24.92], [4.98, 1.19, 22.88], [4.01, 3.63, 22.83], [3.11, 2.45, 20.67], [0.45, 2.4, 20.75]], "largest_force_eV_per_A": 0.078}, "notes_on_the_results": {"known_limit": "A slab of a rutile whose metal atoms tend to pair can relax into the paired form, as MoO₂'s did throughout in one case, and the output doesn't test for that."}, "run_times": ["structure search with the learned potential PET-MAD and D3 (162 atoms): 418 s on 16 vCPUs (AMD EPYC).", "r²SCAN+rVV10 relaxation of a slab in our DFT code, 3 runs (72 to 162 atoms): 160 to 483 s each on 16 vCPUs (AMD EPYC, Intel Xeon).", "r²SCAN+rVV10 single point of a slab in our DFT code, 3 runs (72 to 162 atoms): 52 to 239 s each on 16 vCPUs (AMD EPYC)."]}